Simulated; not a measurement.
{"formula": "Sr2FeTeO6", "space_group": "P-1", "property": "orbital make-up of the electronic states", "method": {"name": "r²SCAN+U (U = 2.5 eV on Fe), with Löwdin's projections of the states", "program": "our DFT code", "known_error": "In our tests on eleven compounds of Cr to Ni, VASP's U, which acts on other orbitals than our DFT code's, gave the d states 1 to 9 points more of the valence edge, in one made the lowest empty state another band's, and moved the d states' centre up by up to 0.4 eV and the anion's p down by up to 0.6 in the five where those were compared, while another choice of orbitals often changes a share by 10 to 60% of itself."}, "notes": ["Our DFT code projects the states on free atoms' orbitals, made orthogonal by Löwdin's method, and our own script averages over energy, so counts and shares are approximate.", "A shell's centre is the mean energy of the middle 80% of its filled states, over all its element's atoms, and its marks are the means around their 10% and 90% points. Its count includes its share of the bonds, so a formally empty shell has one too.", "What a shell has below the lowest energy that is counted, as in the 2s bands of N, O and F, is left out, so its count can be short.", "Energies are from the valence-band top, and states are counted down to −12 eV, or −17 for Te 5s. A shell may have gaps between its marks, so its centre is a mean and needn't be a level. Weight in a distant band can pull a mark far out, and the centre too.", "The U lowers the filled states of the shell that it acts on and raises the empty ones, so these figures depend on its size.", "The shares of the highest filled and the lowest empty state are means over any states that are degenerate with them. Those within 0.3 eV can differ, since a flatter band nearby can outweigh that state.", "The empty d shell of Sr is projected on for the shares, and not for the counts.", "The d shell of Sr is wide enough to take in part of the neighbours' states, so its weight in the filled states can be too high.", "These states are calculated without spin–orbit coupling, which would split Te 5p.", "The remaining notes are on the crystal's structure and ground state.", "In our tests on oxides, the gap in r²SCAN with a U missed measured ones by 0.5 eV on average, and was about as often too wide as too narrow.", "r²SCAN+U can choose the wrong magnetic order, or give one to a crystal that really has none.", "With a U, an order of the d orbitals can distort a crystal far more than it really does."], "caution": "Some of these results are doubtful; see the notes after them.", "structure": {"cell": {"a": 5.616, "b": 5.631, "c": 5.638, "alpha": 91.07, "beta": 119.08, "gamma": 119.17}, "sites": [["Sr", "2i", 0.4926, 0.2453, 0.7454], ["Fe", "1a", 0, 0, 0], ["Te", "1g", 0, 0.5, 0.5], ["O", "2i", 0.0039, 0.2304, 0.2858], ["O", "2i", 0.0746, 0.3272, 0.7965], ["O", "2i", 0.47, 0.7722, 0.6949]], "relaxed_in": "r²SCAN+U (U = 2.5 eV on Fe)", "starting_structure": "a calculated one from the Alexandria database"}, "values": {"filled_shells": {"Fe 3d": {"electrons_per_atom": 6.2, "centre_eV": -3.51, "lower_mark_eV": -6.0, "upper_mark_eV": -0.5}, "Te 5s": {"electrons_per_atom": 0.7, "centre_eV": -10.91, "lower_mark_eV": -11.5, "upper_mark_eV": -9.0}, "Te 5p": {"electrons_per_atom": 1.2, "centre_eV": -7.02, "lower_mark_eV": -7.7, "upper_mark_eV": -4.8}, "O 2p": {"electrons_per_atom": 5.2, "centre_eV": -3.82, "lower_mark_eV": -7.0, "upper_mark_eV": -2.1}}, "shares_within_0.3_eV_of_the_valence_band_top_percent": {"Fe 3d": 85, "O 2p": 12, "Sr 4d": 1, "the rest": 1}, "shares_within_0.3_eV_of_the_conduction_band_bottom_percent": {"O 2p": 30, "Te 5s": 26, "Sr 4d": 1, "Fe 3d": 1, "the rest": 42}, "shares_of_the_highest_filled_state_percent": {"Fe 3d": 78, "O 2p": 20, "Te 5s": 1, "the rest": 1}, "shares_of_the_lowest_empty_state_percent": {"O 2p": 27, "Te 5s": 26, "Sr 4d": 1, "the rest": 46}}, "ground_state": {"method": "r²SCAN+U", "program": "our DFT code", "energy_above_hull_meV_per_atom": 18, "magnetic_order": "antiferromagnetic"}, "notes_on_the_results": {"notes": ["The rest of the states lies in shells that aren't named, such as most elements' outer s, or in no orbital, as between the atoms. At the conduction-band bottom it is so large that the named shells are a poor description. Most metals' empty p shells aren't projected on, so their neighbours' counts and shares take in part of that weight.", "The remaining notes are on the crystal's structure and ground state.", "The crystal's relaxation began in space group C2/m with 10 atoms in the primitive cell, and didn't keep that symmetry.", "The electrons with a U may settle in several states, and this is the lowest that a search found in this cell."]}, "run_times": {"this_property": ["Our DFT code, r²SCAN+U single point with density of states, 2 runs (20 atoms, 100 k-points, 700-point k-mesh for the density of states, spin-polarised): 2.2 min each on 16 vCPUs (AMD EPYC).", "Of these, the runs added for the analysis of the shells (methods run: r²SCAN+U) used 35 vCPU-minutes.", "Of these, the runs added for the analysis of the band edges (methods run: r²SCAN+U) used 35 vCPU-minutes.", "A calculation may also rest on runs that weren't added for it."]}}